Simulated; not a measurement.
{"formula": "Ho2Sn2O7", "space_group": "Fd-3m", "property": "surface energy and band edges", "of": {"face": "(3 3 1)", "terminations": ["O, with O at 0.09 Å and Ho3SnO4 at 0.38 Å beneath it as cut", "2 O, with O at 0.34 Å beneath it as cut"]}, "method": {"name": "r²SCAN on a slab, with HSE06 for the band edges that are marked so", "program": "our DFT code", "known_error": "We haven't tested such a face's values against measurement."}, "notes": ["The surface stress is rough: in our test on one face of a metal, it went from 0.8 to 1.9 N/m with the mesh and the thickness.", "The cut breaks 10.3 Ho–O (2.24 to 2.48 Å) and 7.7 Sn–O (2.05 Å) bonds per nm², for the two new faces together.", "The slab's two sides differ, so its energy and stress are their means, and any pair of numbers is in the order of the terminations.", "The slab is bare and stoichiometric. A learned potential (PET-OMat) chose its cut and starting positions, from which r²SCAN relaxed it, with its middle held. A reconstruction may have been missed.", "The values leave out spin–orbit coupling.", "The remaining notes are on the crystal's structure and ground state.", "Ho is calculated as trivalent, with its 4f electrons held in the core, so their moment and levels are left out. Its PAW file is pslibrary's, regenerated with an added f projector that was set by agreement with VASP.", "The gap in r²SCAN is usually too narrow, but the 4f levels that are left out, above all Pr's and Tb's, can really lie inside a wide gap, and make the real one narrower still.", "The ground state's values with spin–orbit coupling are our DFT code's without it, plus the changes that VASP finds in r²SCAN, since our DFT code can't add it with our PAW files that hold 4f electrons in the core."], "caution": "Some of these results are doubtful; see the notes after them.", "values": {"mean_surface_energy_J_per_m2": 1.62, "ionisation_energy_eV": null, "electron_affinity_eV": null, "mean_tensile_surface_stress_averaged_over_directions_N_per_m": 2.0, "outer_atoms_move_out_from_slab_middle_A": [{"O": 0.01}, {"O": -0.12}]}, "structure": {"origin_choice": 2, "cell": {"a": 10.355}, "sites": [["Ho", "16c", 0, 0, 0], ["Sn", "16d", 0.5, 0.5, 0.5], ["O", "8a", 0.125, 0.125, 0.125], ["O", "48f", 0.4112, 0.125, 0.125]], "relaxed_in": "r²SCAN", "starting_structure": "a calculated one from the Materials Project", "slab": {"atoms": 176, "thickness_A": 19.0, "surface_cell": {"a": 7.32, "b": 16.37, "gamma": 77.1}}}, "ground_state": {"method": "r²SCAN", "program": "our DFT code", "energy_above_hull_meV_per_atom": 0, "magnetic_order_without_4f_moments": "none"}, "notes_on_the_results": {"notes": ["Once relaxed, the slab seems to have an electric field inside, which tilts its levels from one face to the other. So its levels are unreliable, and aren't given as values.", "Relaxing moves O atoms by up to 1.1 Å, so the values are of a face that has rearranged, and may no longer end as it was cut.", "The slab has next to no gap, because its faces have states of their own or charge passes between them. Moments or a larger reconstruction could open a gap and lower the energy.", "Another cut of this face, which the learned potential puts about as low or lower, wasn't calculated to the end or failed a check."]}, "run_times": {"this_property": ["The learned potential PET-OMat, first guess at the structure, which DFT may not use (22 atoms): 15 s on 4 vCPUs (AMD EPYC).", "The learned potential PET-OMat, screening and relaxations of candidate slabs, 5 runs: from 81 s (at most 128 atoms, 1 face) to 7.6 min (at most 128 atoms, 7 faces) on 16 vCPUs, summing to 17 min.", "Our DFT code, r²SCAN single point, 25 runs: from 17 s (66 atoms, 9 k-points, cell with vacuum) to 25 min (176 atoms, 32 k-points, cell with vacuum) on 16 vCPUs, summing to 2.1 h.", "Our DFT code, r²SCAN single point, 4 runs: from 12 s (22 atoms, 48 k-points) to 44 s (44 atoms, 30 k-points) on 4 vCPUs (AMD EPYC), summing to 1.9 min.", "Our DFT code, r²SCAN relaxation in a fixed cell, 8 runs (cell with vacuum): from 35 s (66 atoms, 6 k-points, 5 steps) to 13 min (176 atoms, 15 k-points, 8 steps) on 16 vCPUs (AMD EPYC), summing to 24 min.", "Our DFT code, r²SCAN single point with band energies, 2 runs (cell with vacuum): 2.1 min (110 atoms, 6 k-points, bands at 14 k-points) and 19 min (176 atoms, 32 k-points, bands at 15 k-points) on 16 vCPUs (AMD EPYC).", "Our DFT code, r²SCAN single point with band energies (22 atoms, 3×3×3 k-mesh, bands at 1 k-point): 9 s on 4 vCPUs (AMD EPYC).", "Our DFT code, HSE06 single point, 3 runs: from 18 s (22 atoms, 3×3×3 k-mesh) to 1.8 h (66 atoms, 4 k-points, cell with vacuum) on 16 vCPUs, summing to 2.7 h.", "Our DFT code, HSE06 single point (110 atoms, 9 k-points, cell with vacuum): 4.8 h on 32 vCPUs (Intel Xeon).", "Our DFT code, r²SCAN single point, 2 runs (22 atoms): 12 s (42 k-points) and 99 s (704 k-points) on 4 vCPUs.", "Together these used 246 vCPU-hours.", "These runs were for 7 cuts of its faces together."]}}